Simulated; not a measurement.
{"formula": "CuAgAl2", "space_group": "P4/mmm", "property": "plasma frequency and Fermi velocity", "method": {"name": "r²SCAN", "program": "The DFT code and BoltzTraP2 26.3.1", "known_error": "In our tests on 28 metals, its plasma frequencies missed the measured ones by 13% in the median and were mostly too high, most of all in the magnets Fe and FeSn, at 1.7 and 2.6 times the measured."}, "notes": ["BoltzTraP2 interpolated the bands from 315 irreducible k-points. The sums over the Fermi surface are at 300 K, without spin–orbit coupling. The plasma frequency is Drude's, unscreened. All electrons are taken to have one mean free path λ, which isn't calculated. Correlations that make electrons heavier are left out."], "structure": {"cell": {"a": 2.81, "c": 7.5}, "sites": [["Cu", "1a", 0, 0, 0], ["Ag", "1b", 0, 0, 0.5], ["Al", "2h", 0.5, 0.5, 0.2204]], "relaxed_in": "r²SCAN", "starting_structure": "a calculated one from the Alexandria database"}, "values": {"plasma_frequency_eV": 7.73, "rms_fermi_velocity_1e5_m_per_s": 10.1, "resistivity_times_mean_free_path_1e-16_ohm_m2": 8.88, "lowest_plasma_frequency_eV": 7.71, "highest_plasma_frequency_eV": 7.75, "resistivity_times_mean_free_path_along_best_axis_1e-16_ohm_m2": 8.82, "resistivity_times_mean_free_path_along_worst_axis_1e-16_ohm_m2": 8.99}, "ground_state": {"method": "r²SCAN", "program": "dft", "energy_above_hull_meV_per_atom": 101, "magnetic_order": "none"}, "notes_on_the_results": {"notes": ["The plasma frequency is 7.71 eV in the ab plane and 7.75 along c, with a root mean square of 7.73. On their own k-mesh, these sums have 0.33 states per eV and atom at the Fermi level.", "The resistivity times λ is 8.82 × 10⁻¹⁶ Ω m² in the ab plane and 8.99 along c, with a harmonic mean of 8.88."]}, "run_times": {"this_property": ["r²SCAN single point with band energies, 3 runs (4 atoms, 726 k-points): from 6 s (bands at 126 k-points) to 20 s (bands at 320 k-points) on 4 vCPUs (Intel Xeon), summing to 33 s.", "BoltzTraP2, band interpolation and Boltzmann transport, 2 runs (4 atoms, 4 bands): 9 s (126 irreducible k-points) and 9 s (315 irreducible k-points) on 4 vCPUs (AMD EPYC).", "Together these used 3.4 vCPU-minutes."]}}